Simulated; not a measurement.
{"formula": "CsGaH3", "space_group": "P-1", "property": "Bader charges", "method": {"name": "r²SCAN, with Bader's analysis of the density", "program": "our DFT code", "known_error": "In our tests on over 100 crystals, our DFT code's and VASP's mean charges of an element differed by 0.01 e in the median, and by about 0.3 e at most, in perchlorates, where our DFT code's match a calculation with all the electrons."}, "notes": ["A Bader charge is not an oxidation state: in a salt it's usually smaller, and in an alloy it also counts how the atoms share the space.", "Our own script averages the atoms' charges, and gives any maximum of the density on a bond between two like atoms of a non-metal or metalloid to those atoms.", "The remaining notes are on the crystal's structure and ground state.", "The gap in r²SCAN is typically 20 to 30% too narrow, by our tests."], "values": {"mean_charges_e": {"Cs": 0.83, "Ga": 0.66, "H": -0.5}, "mean_basin_volumes_Å3": {"Cs": 39.3, "Ga": 19.2, "H": 13.6}}, "structure": {"cell": {"a": 5.191, "b": 6.033, "c": 7.005, "alpha": 113.98, "beta": 82.21, "gamma": 90.59}, "sites": [["Cs", "2i", 0.2124, 0.1557, 0.298], ["Ga", "2i", 0.4106, 0.407, 0.8343], ["H", "2i", 0.2343, 0.5856, 0.7814], ["H", "2i", 0.2482, 0.1703, 0.8071], ["H", "2i", 0.3649, 0.6942, 0.3705]], "relaxed_in": "r²SCAN", "starting_structure": "a calculated one from the Alexandria database"}, "ground_state": {"method": "r²SCAN", "program": "our DFT code", "energy_above_hull_meV_per_atom": 3, "magnetic_order": "none"}, "run_times": {"this_property": ["Our DFT code, r²SCAN single point with Bader charges (10 atoms, 200 k-points): 5 s on 16 vCPUs (AMD EPYC)."]}}